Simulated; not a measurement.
{"formula": "Pt4Zn5Ga2", "space_group": "P2/m", "property": "orbital make-up of the electronic states", "method": {"name": "r²SCAN, with Löwdin's projections of the states", "program": "our DFT code", "known_error": "In our tests on 61 crystals, our DFT code and VASP agreed within 0.05 eV on a centre and 1 point on a share nine times in ten, but another choice of orbitals often changes a share by 10 to 60% of itself, and typically moves a centre by 0.1 eV, or by 0.3 for an early metal's d and 0.7 for a metal's p."}, "notes": ["Our DFT code projects the states on free atoms' orbitals, made orthogonal by Löwdin's method, and our own script averages over energy, so counts and shares are approximate.", "A shell's centre is the mean energy of the middle 80% of its filled states, over all its element's atoms, and its marks are the means around their 10% and 90% points. Its count includes its share of the bonds, so a formally empty shell has one too.", "In our tests against measurement (in arXiv:1505.05245 and arXiv:2007.11150), r²SCAN put the d states of Zn and Cd 1.6 to 3.2 eV too high.", "Energies are from the Fermi level, and states are counted down to −12 eV, or −17 for Zn 3d, Ga 4s and Ga 4p. A shell may have gaps between its marks, so its centre is a mean and needn't be a level. Weight in a distant band can pull a mark far out, and the centre too.", "Densities of states are of both spins, and are converged to about 5%, except beside narrow peaks and in dips. Those at the Fermi level are averaged over about 0.1 eV, so beside a steep edge they take in its tail.", "These states are calculated without spin–orbit coupling, which would split Pt 5d."], "caution": "Some of these results are doubtful; see the notes after them.", "values": {"filled_shells": {"Pt 5d": {"electrons_per_atom": 9.2, "centre_eV": -3.9, "lower_mark_eV": -6.4, "upper_mark_eV": -2.0}, "Zn 3d": {"electrons_per_atom": 10.0, "centre_eV": -7.64, "lower_mark_eV": -8.2, "upper_mark_eV": -6.8}, "Ga 4s": {"electrons_per_atom": 1.2, "centre_eV": -7.1, "lower_mark_eV": -10.1, "upper_mark_eV": -2.0}, "Ga 4p": {"electrons_per_atom": 2.3, "centre_eV": -4.27, "lower_mark_eV": -8.5, "upper_mark_eV": -0.7}}, "states_at_the_fermi_level_per_eV_per_atom": 0.25, "mean_states_per_eV_per_atom_in_ranges_from_the_fermi_level": {"−1.5 to 0 eV": 0.29, "−0.3 to 0 eV": 0.26, "0 to 0.3 eV": 0.25, "0 to 1.5 eV": 0.31}, "shares_at_the_fermi_level_percent": {"Pt 5d": 27, "Ga 4p": 22, "Ga 4s": 3, "Zn 3d": 1, "the rest": 47}, "states_at_the_fermi_level_per_eV_per_atom_of_its_element": {"Pt 5d": 0.19, "Zn 3d": 0.007, "Ga 4s": 0.044, "Ga 4p": 0.3}}, "structure": {"cell": {"a": 8.251, "b": 2.749, "c": 8.438, "beta": 112.65}, "sites": [["Pt", "2m", 0.1797, 0, 0.6476], ["Pt", "2m", 0.2716, 0, 0.1904], ["Zn", "1b", 0, 0.5, 0], ["Zn", "2n", 0.1033, 0.5, 0.3557], ["Zn", "2n", 0.2895, 0.5, 0.9313], ["Ga", "2n", 0.4495, 0.5, 0.6725]], "relaxed_in": "r²SCAN", "starting_structure": "a calculated one from the Alexandria database"}, "ground_state": {"method": "r²SCAN", "program": "our DFT code", "energy_above_hull_meV_per_atom": 91, "magnetic_order": "none"}, "notes_on_the_results": {"notes": ["Within 1.5 eV of the Fermi level the density of states, per eV and atom and averaged over about 0.1 eV, is highest (0.42) at +1.05 eV. Within 1.5 eV of the Fermi level it is lowest (0.25) at +0.30 eV.", "The rest of the states lies in shells that aren't named, such as most elements' outer s, or in no orbital, as between the atoms. At the Fermi level it is so large that the named shells are a poor description. Most metals' empty p shells aren't projected on, so their neighbours' counts and shares take in part of that weight.", "The remaining notes are on the crystal's structure and ground state.", "Started from a learned potential's guess instead, DFT relaxes the crystal into another form, with space group P2/m and 15.17 Å³ per atom, which is 6 meV per atom lower, and which the energy above the hull doesn't count."]}, "run_times": {"this_property": ["Our DFT code, r²SCAN single point with density of states (11 atoms, 325 k-points, 1,944-point k-mesh for the density of states): 74 s on 16 vCPUs (Intel Xeon)."]}}